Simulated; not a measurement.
{"formula": "PtGeSe", "space_group": "Pca2_1", "property": "point defect", "of": {"defect": "Ge vacancy"}, "method": {"name": "r²SCAN supercell at one k-point, searched from several starting structures in PBEsol, corrected for its size, and set against HSE06's band edges", "program": "VASP 6.6.1, with our DFT code for the band edges and the permittivity, and pydefect 0.10.1 for the correction", "known_error": "This sort of defect wasn't checked systematically, but donors' levels deeper than 0.1 eV were 0.4 eV from measured ones on average, and anion vacancies' 0.6 eV; formation energies were 0.5 eV off for Schottky and Frenkel pairs, nearly all in halides, and a like calculation of neutral oxygen vacancies was 0.8 eV off."}, "notes": ["Charges from +2 to −4 were calculated, in a supercell of 48 atoms whose images lie 10.5 Å apart. There, at one mean-value k-point, away from Γ, VASP relaxed 24 defect structures with PBEsol, and then, with r²SCAN, the best at each charge that the defect held. A relaxation stops, often at its first step in the second functional, once it is predicted to gain under 4 meV more in the first or 8 meV in the second, and that gain is counted. One that runs out of steps may have up to 50 meV left. The size correction (after Kumagai and Oba) uses a static permittivity of 23 to 26 by axis.", "This method has missed carriers that trap themselves on low-spin Co in its oxides, so it may miss one on Pt here, and a level near a band edge may in truth be deeper."], "caution": "Some of these results are doubtful; see the notes after them.", "values": {"host_band_gap_eV": 0.85, "stable_charges": [2, 1, 0], "transition_levels": [{"charges": "+2/+1", "above_valence_band_eV": 0.69, "below_conduction_band_eV": 0.16}, {"charges": "+1/0", "above_valence_band_eV": 0.85, "below_conduction_band_eV": 0.0}], "formation_energy_with_fermi_level_at_valence_band_top_eV": {"+2": 0.49, "+1": 1.18, "0": 2.03}, "formation_energy_with_fermi_level_in_mid_gap_eV": 1.34, "growth_for_these_energies": {"favours_the_defect": "most", "chemical_potentials_from_elements_at_0_K_eV": {"Ge": -1.06}, "in_equilibrium_with": ["solid PtSe₂ from the Materials Project", "solid Pt₅Se₄ from the Materials Project"]}, "opposite_growth": {"chemical_potentials_from_elements_at_0_K_eV": {"Ge": 0.0}, "in_equilibrium_with": ["elemental Ge"], "adds_to_formation_energy_eV": 1.06}, "unpaired_electrons": {"+2": 0, "+1": 1, "0": 0}}, "structure": {"cell": {"a": 6.054, "b": 6.111, "c": 6.025}, "sites": [["Pt", "4a", -0.0095, 0.2605, 0], ["Ge", "4a", 0.1177, 0.6253, 0.1212], ["Se", "4a", 0.1166, 0.1368, 0.3886]], "relaxed_in": "r²SCAN", "starting_structure": "a measured one from the Crystallography Open Database"}, "ground_state": {"method": "r²SCAN", "program": "our DFT code", "energy_above_hull_meV_per_atom": 0, "magnetic_order": "none"}, "notes_on_the_results": {"notes": ["Aligned by the mean electrostatic potential, HSE06's valence-band top lies 0.16 eV below r²SCAN's, and its conduction-band bottom 0.08 eV above r²SCAN's, whose gap is 0.61 eV with the supercell's settings. These values leave out spin–orbit coupling, which hardly changes the ground state's gap. Unless it is said below, a deep level stays put while those edges move, so its depth changes by that edge's shift.", "At a charge of +1 and 0 the electron has a wide orbital made of the band's own states, so that electron's energy is counted from the conduction-band bottom, and moves with it from r²SCAN to HSE06.", "At a charge of 0, one Se atom nearby moves 2.2 Å, into the empty site, and then has 3 Pt at 2.53 Å. At a charge of +1, with one unpaired electron and 37% of the atoms' spin on three Pt and one Ge, one Se atom nearby moves 2.2 Å, into the empty site, and then has 3 Pt at 2.54 Å. At a charge of +2, one Se atom nearby moves 2.2 Å, into the empty site, and then has 3 Pt at 2.53 to 2.55 Å.", "The following capture's numbers are only for information, and aren't settled, since a carrier has a wide orbital, which so small a cell confines. At a charge of +1 the defect can capture a hole from the valence-band top, which frees 0.69 eV. The atoms then move, by 1.1 amu^½ Å in mass-weighted distance, and give 0.06 eV to phonons, so the emission peaks at 0.63 eV. Of that relaxation, 0.03 eV is the correction for the cell's size, mostly for the ions' polarisation beyond it. The motion and its forces are only those within the cell. They relax too little within the cell for the phonons' energy to be told from noise, but by a classical estimate the band is 0.14 eV wide at half its height at 300 K. As it came, that energy is 20 meV, for a Huang–Rhys factor of 3.2, which is only for information. The two states' parabolas cross 1.5 eV up, which is the classical barrier to capture without light. Any error in HSE06's gap passes into these energies.", "With the Fermi level at the valence-band top, the formation energy is 3.45 eV at a charge of −1, 4.38 eV at −2, 5.73 eV at −3 and 7.12 eV at −4. By these runs those charges are never stable, and in a larger cell the defect may not keep them.", "The charge +1 is stable by only 0.08 eV, which is within this method's error, so it may not be stable at all. At a charge of 0, +1 and +2 it has in effect become Se on Ge's site beside a vacancy of Se. No barrier to that change was calculated, so a plain vacancy may persist, with other levels. Only the nearest neighbours are listed, so longer bonds may be left out.", "The remaining notes are on the crystal's structure and ground state.", "At its size, the gap in r²SCAN is typically 20 to 40% too narrow, by our tests, and can be under half the real one."]}, "run_times": {"this_property": ["Our DFT code, HSE06 single point with band energies (12 atoms, 5×5×5 k-mesh, bands at 6 k-points): 4.4 min on 16 vCPUs (AMD EPYC).", "Our DFT code, HSE06 single point (12 atoms, 5×5×5 k-mesh): 2.8 min on 16 vCPUs (AMD EPYC).", "Our DFT code, r²SCAN single point with band energies (12 atoms, 5×5×5 k-mesh, bands at 4 k-points): 18 s on 4 vCPUs (AMD EPYC).", "Our DFT code, r²SCAN DFPT Γ-point phonons, permittivity and Born charges with their ground state (12 atoms, 96 k-points, 8×8×8 k-mesh for the density and further k-points of its own for the field's response): 3.2 min on 16 vCPUs (AMD EPYC).", "pydefect, finite-size charge corrections, 27 runs: 1 to 3 s each on 4 vCPUs (AMD EPYC), summing to 60 s.", "Its runs, timed or not, include those on the perfect crystal, and any on an element, but not those behind its hull of competing phases."]}}